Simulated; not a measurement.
{"formula": "Cu2SiS3", "space_group": "Cmc2_1", "property": "point defect", "of": {"defect": "P on Si's site"}, "method": {"name": "r²SCAN supercell at one k-point, searched from several starting structures in PBEsol, corrected for its size, and set against HSE06's band edges, with the energies of the states that are stable or nearly so from a larger supercell of 144 atoms", "program": "VASP 6.6.1, with our DFT code for the band edges and the permittivity, and pydefect 0.10.1 for the correction", "known_error": "Twenty donors' levels were 0.15 eV from measured ones on average, but the seven deeper than 0.1 eV were 0.4 off and the worst 1.4; formation energies were 0.5 eV off for Schottky and Frenkel pairs, nearly all in halides, and a like calculation of neutral oxygen vacancies was 0.8 eV off; those tests had no larger supercell."}, "notes": ["Charges from +1 to −1 were calculated, in a supercell of 72 atoms whose images lie 10.9 Å apart. There, at one mean-value k-point, away from Γ, VASP relaxed twelve defect structures with PBEsol, and then, with r²SCAN, the best at each charge that the defect held. A relaxation stops, often at its first step in the second functional, once it is predicted to gain under 4 meV more in the first or 8 meV in the second, and that gain is counted. One that runs out of steps may have up to 50 meV left. The size correction (after Kumagai and Oba) uses a static permittivity of 9.0 to 10.6 by axis.", "The remaining notes are on the crystal's structure and ground state.", "r²SCAN puts Cu's and Ag's filled d levels too high, so such a compound's gap is typically 0.6 to 1.1 eV too narrow, and can close."], "caution": "Some of these results are doubtful; see the notes after them.", "structure": {"cell": {"a": 10.912, "b": 6.351, "c": 6.043}, "sites": [["Cu", "8b", 0.1614, 0.1638, 0], ["Si", "4a", 0, 0.3309, 0.471], ["S", "4a", 0, 0.3448, 0.8429], ["S", "8b", 0.1616, 0.177, 0.375]], "relaxed_in": "r²SCAN", "starting_structure": "a calculated one from the Materials Project"}, "values": {"host_band_gap_eV": 2.39, "stable_charges": [1, 0, -1], "transition_levels": [{"charges": "+1/0", "above_valence_band_eV": 0.77, "below_conduction_band_eV": 1.62}, {"charges": "0/-1", "above_valence_band_eV": 0.87, "below_conduction_band_eV": 1.52}], "formation_energy_with_fermi_level_at_valence_band_top_eV": {"+1": 1.43, "0": 2.2, "-1": 3.07}, "formation_energy_with_fermi_level_in_mid_gap_eV": 1.88, "growth_for_these_energies": {"favours_the_defect": "most", "chemical_potentials_from_elements_at_0_K_eV": {"P": -0.35, "Si": -0.28}, "in_equilibrium_with": ["the phases into which the crystal would decompose, in its place", "solid SiS₂ from the Materials Project", "solid Cu₅Si₂S₇ (structure by analogy)", "solid CuSi₂P₃ from Alexandria"]}, "unpaired_electrons": {"+1": 0, "0": 1, "-1": 0}}, "ground_state": {"method": "r²SCAN", "program": "our DFT code", "energy_above_hull_meV_per_atom": 8, "magnetic_order": "none"}, "notes_on_the_results": {"notes": ["Aligned by the mean electrostatic potential, HSE06's valence-band top lies 0.74 eV below r²SCAN's, and its conduction-band bottom 0.09 eV above r²SCAN's, whose gap is 1.55 eV with the supercell's settings. Unless it is said below, a deep level stays put while those edges move, so its depth changes by that edge's shift.", "With r²SCAN, VASP also relaxed the states that are stable or nearly so in a larger supercell, of 144 atoms whose images lie 14.0 Å apart, and corrected them likewise. That changed their energies by −0.02 eV at +1, −0.03 eV at 0 and −0.13 eV at −1. The results include those changes, while the structures, the relaxation that follows a capture and any other state's energy are the first cell's. Counting from the valence-band top, the first cell alone gave (+1/0) at 0.78 eV; (0/−1) at 0.97 eV. A still larger cell might move (0/−1) and the formation energy by up to as much again, either way.", "At a charge of +1, it has 4 S at 2.05 to 2.28 Å, where Si had 4 S at 2.10 to 2.25 Å. At a charge of 0, with one unpaired electron and 52% of the atoms' spin on two S and one P, it has 3 S at 2.08 to 2.27 Å, where Si had 4 S at 2.10 to 2.25 Å (of which 1 S is now 2.56 Å away). At a charge of −1, it has 3 S at 2.11 to 2.21 Å, where Si had 4 S at 2.10 to 2.25 Å (of which 1 S is now 3.10 Å away), and one S atom has moved 0.9 Å away from the defect's site.", "These energies put the crystal 8 meV per atom above its competing phases of other formulas, which is within the functional's error, so it is taken as level with them, which narrows the chemical potentials' range or fixes them.", "The following capture's numbers are only for information, and aren't settled, since its level may in truth be shallow. At a charge of 0 the defect can capture an electron from the conduction-band bottom, which frees 1.52 eV. The atoms then move, by 6.1 amu^½ Å in mass-weighted distance, and give 0.55 eV to phonons, so the emission peaks at 0.98 eV. Of that relaxation, 0.04 eV is the correction for the cell's size, mostly for the ions' polarisation beyond it. The motion and its forces are only those within the cell. By the forces that set off that motion, the phonons' mean energy is 31 meV, and so the Huang–Rhys factor is 18. That makes the band 0.30 eV wide at half its height in the cold, and 0.42 eV at 300 K. The two states' parabolas cross 0.44 eV up, which is the classical barrier to capture without light. Any error in HSE06's gap passes into these energies.", "The depth of the level (0/−1) is nearly all the valence-band top's move to HSE06's and the size correction, so it may in truth be shallow. The charge 0 is stable by only 0.05 eV, which is within this method's error, so it may not be stable at all. Only the nearest neighbours are listed, so longer bonds may be left out.", "Another form of this crystal is 2 meV per atom lower, so this one may be unstable to a distortion that this supercell can't hold."]}, "run_times": {"this_property": ["Our DFT code, r²SCAN single point (12 atoms, 48 k-points): 7 s on 4 vCPUs (AMD EPYC).", "Our DFT code, HSE06 single point with band energies (12 atoms, 60 k-points, bands at 7 k-points): 1.8 min on 16 vCPUs (AMD EPYC).", "Our DFT code, r²SCAN single point with band energies (12 atoms, 90 k-points, bands at 4 k-points): 15 s on 4 vCPUs (AMD EPYC).", "Our DFT code, r²SCAN DFPT Γ-point phonons, permittivity and Born charges with their ground state (12 atoms, 72 k-points, further k-points of its own for the field's response): 42 s on 16 vCPUs (AMD EPYC).", "pydefect, finite-size charge corrections, 16 runs: 2 to 3 s each on 4 vCPUs, summing to 35 s.", "Its runs, timed or not, include those on the perfect crystal, and any on an element, but not those behind its hull of competing phases."]}}